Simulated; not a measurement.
{"formula": "Sr2EuTe3", "space_group": "P-3m1", "property": "relaxed structure and formation energy", "method": {"name": "r²SCAN+rVV10", "program": "dft"}, "notes": ["A learned potential took the relaxation's first steps, and DFT finished it. No distortion of lower symmetry was looked for, except any that an order of spins or orbitals brings, so the crystal may be unstable against one.", "The values with spin–orbit coupling rest on a further run, with no atom moved and the spins started along c. All the others leave it out.", "The hull is built from a list of measured and predicted phases of these elements, in the same method. Most of those were relaxed by a learned potential and then loosely by DFT, which in a few left the potential's cell as it was.", "A label such as Te1 counts that element's sites, in the structure's order.", "Our list of phases has no other structure of this formula, so none was compared.", "r²SCAN can make the volume of a compound of divalent Eu 5% too small.", "r²SCAN+rVV10 can choose the wrong magnetic order, or give one to a crystal that really has none."], "caution": "Some of these results are doubtful; see the notes after them.", "values": {"formation_energy_eV_per_atom": -2.013, "energy_above_hull_meV_per_atom": 5, "cohesive_energy_eV_per_atom": 4.31, "band_gap_eV": 0.09, "gap_is_direct": false, "least_direct_gap_eV": 0.16, "density_g_per_cm3": 5.42, "volume_Å3_per_atom": 36.27, "magnetic_order": "ferromagnetic", "kind_of_order_is_decided_in_this_method": false, "net_moment_μB_per_formula_unit": 7.0, "formation_energy_with_spin_orbit_eV_per_atom": -2.003, "band_gap_with_spin_orbit_eV": 0.0, "dimensions_of_bonding": 3, "is_polar": false, "nearest_neighbours_Å": {"Eu–Te": 3.28, "Sr–Te": 3.32}, "neighbours": {"Sr": "6 Te (3 at 3.32 and 3 at 3.33 Å) [SrTe₆ octahedron]", "Eu": "6 Te at 3.28 Å [EuTe₆ octahedron]", "Te1": "6 Sr at 3.32 Å", "Te2": "3 Eu at 3.28 Å and 3 Sr at 3.33 Å"}, "lowest_mixture_of_other_formulas": [{"formula": "SrTe", "space_group": "Fm-3m", "share_of_atoms": 0.667, "formation_energy_eV_per_atom": -2.04, "structure_is_from": "the Materials Project"}, {"formula": "EuTe", "space_group": "Fm-3m", "share_of_atoms": 0.333, "formation_energy_eV_per_atom": -1.973, "structure_is_from": "the Materials Project"}], "energy_above_that_mixture_meV_per_atom": 5}, "structure": {"cell": {"a": 4.68, "c": 11.474}, "sites": [["Sr", "2d", "1/3", "2/3", 0.3315], ["Eu", "1a", 0, 0, 0], ["Te", "1b", 0, 0, 0.5], ["Te", "2d", "1/3", "2/3", 0.8376]], "relaxed_in": "r²SCAN+rVV10", "before_relaxation": {"source": "a calculated one from the Open Quantum Materials Database", "space_group": "P-3m1", "cell": {"a": 4.709, "c": 11.539}, "sites": [["Sr", "2d", "1/3", "2/3", 0.3306], ["Eu", "1a", 0, 0, 0], ["Te", "1b", 0, 0, 0.5], ["Te", "2d", "1/3", "2/3", 0.839]]}}, "notes_on_the_results": {"notes": ["Through its 6 Te, Sr shares edges with 9 Sr and 3 Eu, and corners with 3 Sr (Sr–Te–Sr 180°) and 3 Eu. Through its 6 Te, Eu shares edges with 6 Sr and 6 Eu, and corners with 6 Sr.", "The formation energy is relative to fcc Sr (ferromagnetic in r²SCAN+rVV10, unlike the real metal; the moments lower that metal by about 8 meV per Sr atom), distorted bcc Eu (antiferromagnetic in r²SCAN+rVV10) and trigonal Te.", "The magnetic order is undecided, since the lowest states are too close to rank with confidence.", "The band gap is indirect, from Γ to M. Both edges of the gap belong to the majority spin. The least direct gap within one spin lies at M. r²SCAN puts europium's filled 4f states too high, so the real gap may be much wider than r²SCAN's.", "With spin–orbit coupling it has no gap, as the valence and conduction bands, of both spins together, touch."], "on_the_method": {"known_error": "On compounds with a large volume per atom in our tests, it missed measured formation enthalpies by 0.06 eV per atom and volumes by 1.7% on average. Its competing phases and elements may have used any of our builds. Put on one zero, their energies agreed within 0.13 meV per atom in nine of ten, but about one magnetic run in fifty ended in another state."}}, "run_times": {"relaxation_and_ground_state": ["The learned potential PET-OMat, first guess at the structure, which DFT may not use (6 atoms): 11 s on 4 vCPUs (AMD EPYC).", "r²SCAN+rVV10 single point, 4 runs (6 atoms, spin-polarised): from 20 s (144 k-points, light settings) to 51 s (256 k-points) on 4 vCPUs (Intel Xeon), summing to 2.0 min.", "r²SCAN+rVV10 single point, 3 runs (12 atoms, spin-polarised, light settings): from 8 s (72 k-points) to 26 s (128 k-points) on 16 vCPUs (Intel Xeon), summing to 46 s.", "r²SCAN+rVV10 relaxation (6 atoms, 72 k-points, spin-polarised, 5 steps): 19 s on 4 vCPUs (Intel Xeon).", "r²SCAN+rVV10 relaxation, 4 runs (spin-polarised): from 10 s (6 atoms, 576 k-points, 2 steps) to 22 s (12 atoms, 288 k-points, 2 steps) on 16 vCPUs, summing to 62 s.", "r²SCAN+rVV10 single point with band energies, 2 runs (6 atoms, 576 k-points, spin-polarised): 14 s (bands at 20 k-points) and 24 s (bands at 139 k-points) on 16 vCPUs (Intel Xeon).", "r²SCAN+rVV10 single point with band energies (6 atoms, 144 k-points, bands at 15 k-points, spin-polarised): 39 s on 4 vCPUs (Intel Xeon).", "r²SCAN+rVV10+SOC single point with band energies (6 atoms, 144 k-points, bands at 15 k-points): 17 s on 16 vCPUs (Intel Xeon).", "Together these used 56 vCPU-minutes."]}}